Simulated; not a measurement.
{"formula": "La2IrGa2", "space_group": "C2/m", "property": "electric field gradients and quadrupole couplings", "method": {"name": "r²SCAN", "program": "dft", "known_error": "These runs use's own PAW data, which differ from the ground state's."}, "notes": ["The gradients are for atoms at rest. Vzz is the tensor's principal value of largest size. A coupling is the size of eQVzz/h, for the isotope's tabulated quadrupole moment Q (Stone, IAEA, INDC(NDS)-0833, 2021). A site's number counts its element's sites in the structure's order.", "Spin–orbit coupling is left out, which can move the gradients at and beside Ir. In our tests it moved some heavy elements' by next to nothing, and Bi's in Bi₂Se₃ by over half."], "caution": "Some of these results are doubtful; see the notes after them.", "values": {"sites": {"La1": {"Vzz_1e21_V_per_m2": 7.72, "asymmetry": 0.44, "isotope": "139La", "quadrupole_coupling_size_MHz": 38.4, "highest_NQR_line_MHz": 8.07}, "La2": {"Vzz_1e21_V_per_m2": -6.71, "asymmetry": 0.73, "isotope": "139La", "quadrupole_coupling_size_MHz": 33.4, "highest_NQR_line_MHz": 6.76}, "Ir": {"Vzz_1e21_V_per_m2": -36.9, "asymmetry": 0.68, "Vzz_axis": "towards a neighbouring Ga", "isotope": "191Ir", "quadrupole_coupling_size_MHz": 728, "highest_NQR_line_MHz": 391}, "Ga1": {"Vzz_1e21_V_per_m2": 4.09, "asymmetry": 0.36, "isotope": "69Ga", "quadrupole_coupling_size_MHz": 16.9, "highest_NQR_line_MHz": 8.63}, "Ga2": {"Vzz_1e21_V_per_m2": -8.55, "asymmetry": 0.61, "isotope": "69Ga", "quadrupole_coupling_size_MHz": 35.3, "highest_NQR_line_MHz": 18.7}}}, "structure": {"cell": {"a": 11.802, "b": 3.986, "c": 11.946, "beta": 117.57}, "sites": [["La", "4i", 0.093, 0, 0.3823], ["La", "4i", 0.2804, 0, 0.8591], ["Ir", "4i", 0.4304, 0, 0.1966], ["Ga", "4i", 0.0297, 0, 0.9128], ["Ga", "4i", 0.38, 0, 0.3882]], "relaxed_in": "r²SCAN", "starting_structure": "a calculated one from the Alexandria database"}, "ground_state": {"method": "r²SCAN", "program": "dft", "energy_above_hull_meV_per_atom": 52, "magnetic_order": "none"}, "notes_on_the_results": {"notes": ["By Löwdin's projections in the DFT code, Ir's d orbitals hold 8.07 electrons, and dxy + dx²−y² − (dxz + dyz)/2 − dz² is +0.07, with z along the axis of Vzz. These counts move charge from anions to cations, so they compare only between sites with like neighbours, and to about 0.03 electron. A positive imbalance makes Vzz more positive, but uneven p orbitals, which aren't counted, often outweigh it.", "The gradient at Ir is less sure than the known error says.", "At La1, La2, Ga1 and Ga2, a coarser mesh of k-points may change the gradient by up to a quarter, or by 0.04 × 10²¹ V/m² where it is small."]}, "run_times": {"this_property": ["r²SCAN single point with electric field gradients (10 atoms, 1,715 k-points): 50 s on 16 vCPUs (Intel Xeon).", "r²SCAN single point with electric field gradients on a coarser k-mesh as a check (10 atoms, 972 k-points): 1.9 min on 4 vCPUs (Intel Xeon).", "r²SCAN single point (10 atoms, 432 k-points): 13 s on 16 vCPUs (AMD EPYC).", "Together these used 24 vCPU-minutes."]}}